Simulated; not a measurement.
{"property": "capture of carriers at a defect's level", "host": "silicon", "formula": "Si", "space_group": "Fd-3m", "defect": "Au on a site of Si next to Se on a site of Si", "symbol": "Au_Si–Se_Si", "level": "(0/-1)", "series": ["Capture at the levels of Au_Si–Se_Si in silicon", "Capture at the (0/-1) level of Au_Si in silicon, alone and with a neighbouring defect", "Capture at the (0/-1) level of Se_Si in silicon, alone and with a neighbouring defect"], "method": "Every value is calculated by DFT, and not measured, in our plane-wave PAW DFT code. Each is under its method's name: the screened hybrid HSE06; DD-r²SCAN, which is r²SCAN with a share of 1/ε∞ = 0.089 of unscreened exact exchange; the middle-range hybrid HISS; or plain r²SCAN, whose gap is too narrow. The cell has 216 sites, on r²SCAN's lattice, with a shifted 2×2×2 k-mesh and smooth cutoffs centred on 330 eV (HSE06 and HISS) and 450 eV (DD-r²SCAN and r²SCAN). Each charge's start came from a search of many sites, shapes and spins in r²SCAN and HSE06, on an earlier build. HSE06 relaxed those starts. To find two states that a downhill path joins, one charge's structure is then given the other charge and relaxed. Each method relaxed both states at those spins, and followed each along the line through the minima, with closed shells kept unpolarised. Lower electronic states were searched for at both minima's structures, and not at the other points. The points take a looser SCF tolerance than the default, which moved a test's energy by under 0.2 meV. Where the carrier leaves its orbital on the defect, the difference of the two curves is extended as a straight line. Levels have Kumagai and Oba's correction (Phys. Rev. B 89, 195205), and count from that method's own band edges. Cross-sections follow Alkauskas, Yan and Van de Walle (Phys. Rev. B 90, 075202), on each method's anharmonic curves. All take HSE06's electron–phonon coupling with the bands within 26 meV of the edge, uncorrected for the cell's charge, and a point charge's Sommerfeld factor at HSE06's harmonic mean mass. That analysis is by our own code. There is no spin–orbit coupling, dispersion term, vibrational entropy or narrowing of the gap by vibrations.", "lab_check": {"result": "This kind missed most of the marks that were set before it was compared with measurements. Only its levels passed. The figures are HSE06's, mostly for Si, Ge and GaN, and no gate oxide or silicon nitride was checked.", "levels": "Passed in HSE06 and DD-r²SCAN, and missed in the other two. 55 of 57 were found, and missed by 0.13 eV on average (10% of the gap), and by up to 0.67. DD-r²SCAN's missed by 0.13, HISS's by 0.18 and r²SCAN's by 0.28. Differences within a host missed by 0.14 eV, which is 90% of their mean size, though those over 0.2 eV had the right sign in 93% of pairs. The only three in oxides (Ga₂O₃ and ZnO) were all about 0.4 eV too shallow (34 to 71% of their depth). HSE06's gaps of GaN and AlN are 8% too narrow, and the other hybrids' 5 to 16% too wide. Oxides' gaps may be further off.", "relaxation_energies": "Missed. 20 were too large by 0.17 eV on average (53% of the measured mean), as an offset and not a factor, and the other hybrids' were larger still. In GaN about 0.07 eV of that comes from how the measured ones are defined. Changes within a host were good to 28%, and those over 0.1 eV had the right sign in 96% of pairs. Ten phonon energies were 37% too low, largely as they leave out the ions beyond the cell.", "light": "Missed. All 16 energies were too low, by 0.45 eV on average (17%; DD-r²SCAN's missed by 12% and HISS's by 11%) and by up to 1.3 in ZnO, though changes over 0.2 eV within a host all had the right sign. Ten widths in GaN were within 11% on average, but their order was unreliable.", "cross_sections": "Missed badly. 30 of 44 got a value. The 16 that release under three times their relaxation energy were off by a median factor of 10, and by up to 10⁵. The other 14 were off by a median factor of about 6,000, and by up to 10¹⁰ or more, nearly all too low, as were all 7 at attractive centres.", "barriers": "Missed. The cross-sections' own had a value for only 11, which missed by 0.02 eV on average, or as much as their size. Of the 16 classical barriers on the curves, 8 were under 0.1 eV, and the rest were 0.12 to 2.3 eV. So a high barrier or a small cross-section here doesn't show that the real capture is slow."}, "known_error": "A random sample, of 69 levels of 25 defects, was repeated in HSE06 in a cell about twice as large, at one k-point. In gaps over 2 eV the levels moved by 0.3% of the gap on average, the relaxation energies by 1.5% of their mean and the barriers by 5% of theirs. In narrower gaps those were 1.3%, 7% and 27%, the last mostly in a few cases. Cross-sections typically moved under twofold, but at worst by over 10⁵ (in Ge). By the later, fuller set of those repeats, about one in nine distances between the minima, and one in seven Huang–Rhys factors, moved by 10% or more. Searching 26 crossings in all coordinates changed their barriers by about 20% of their mean, and lowered 5 by over 0.1 eV. In a small cell, VASP's HSE06 repeated 172 sums of the two relaxation energies to 0.3% of their mean in the wider gaps, and to 0.5% in the narrower. In one more it ended in another electronic state, and was 55% higher. A barrier that rests on an extended curve is rough. Searching 61 defects again, with three times the random moves, found a lower state at 7 of their 183 stable charges (4%).", "definitions": "Q is the mass-weighted distance along the straight line from the higher charge's minimum (x = 0) to the lower's (x = 1). A charge's relaxation energy is its energy at the other's structure above its own minimum. Its phonon energy is from the cell's curvature along Q about that minimum, and its Huang–Rhys factor counts the phonons in its relaxation. A barrier on the curves is the least classical energy at which the two states meet, with the carrier at its band's edge. Tunnelling or a crossing off the line can make a real activation energy far lower, and a repulsive centre's field adds to it. Marcus's is (released − λ)²/4λ, for the mean relaxation energy λ, where the two are within twofold. A capture is inverted if it releases more than the final charge's relaxation energy. Light's energies are vertical ones, between the level and that band's edge. They're given where they lie in the gap and both charges keep the carrier on the defect, and don't show that it glows. A width is at half height, for a Gaussian. It takes one vibration along the line for all those in the cell, and so is narrower than they would give wherever soft and stiff ones both take part. A cross-section is for direct capture by many phonons alone, into one final structure, and is the coefficient over √(3kT/m), with the density-of-states mass. It leaves out capture through excited or hydrogen-like states, other vibrations, Auger capture and light, so a real one can be far larger. The carrier is taken to be in its band, though many oxides trap holes by themselves. A host's atom between the sites, with an empty site beside it, has sometimes just swung aside by about 1 Å, with its bonds whole. A small v is a vacancy.", "notes_with_values_in_HSE06_unless_they_name_another_method": ["Some of these results are doubtful; see the notes after them."], "band_gap_eV": {"HSE06": 1.14, "DD-r²SCAN": 1.15, "HISS": 1.42, "r²SCAN": 0.77}, "level_above_valence_band_eV": {"HSE06": 0.97, "DD-r²SCAN": 0.98, "HISS": 1.18, "r²SCAN": 0.77}, "distance_between_the_minima_u½Å": {"HSE06": 2.25, "DD-r²SCAN": 2.2, "HISS": 2.19, "r²SCAN": 2.14}, "longest_move_of_an_atom_Å": {"HSE06": 0.12, "DD-r²SCAN": 0.11, "HISS": 0.11, "r²SCAN": 0.11}, "states": [{"charge": 0, "net_spin_μB": 1, "structure_in_HSE06": "One Au lies on a 4-fold site of Si, with 3 Si at 2.35 to 2.39 Å and 1 Se at 2.76 Å. One Se lies on a 4-fold site of Si, with 3 Si at 2.42 Å and 1 Au at 2.76 Å. Those two atoms are 2.76 Å apart.", "relaxation_energy_eV": {"HSE06": 0.15, "DD-r²SCAN": 0.15, "HISS": 0.16, "r²SCAN": 0.11}, "phonon_energy_meV": {"HSE06": 16, "DD-r²SCAN": 16, "HISS": 17, "r²SCAN": 16}, "Huang_Rhys_factor": {"HSE06": 9.5, "DD-r²SCAN": 9.2, "HISS": 9.6, "r²SCAN": 7.0}}, {"charge": -1, "net_spin_μB": 0, "structure_in_HSE06": "One Au lies on a 4-fold site of Si, with 3 Si at 2.34 Å and 1 Se at 2.72 Å. One Se lies on a 4-fold site of Si, with 3 Si at 2.41 to 2.42 Å and 1 Au at 2.72 Å. Those two atoms are 2.72 Å apart.", "relaxation_energy_eV": {"HSE06": 0.13, "DD-r²SCAN": 0.13, "HISS": 0.14, "r²SCAN": 0.1}, "phonon_energy_meV": {"HSE06": 15, "DD-r²SCAN": 15, "HISS": 16, "r²SCAN": 15}, "Huang_Rhys_factor": {"HSE06": 8.8, "DD-r²SCAN": 8.4, "HISS": 9.0, "r²SCAN": 7.0}}], "electron_capture": {"reaction": "Au_Si–Se_Si(0) + e⁻ → Au_Si–Se_Si(-1)", "centre": "neutral", "energy_released_eV": {"HSE06": 0.17, "DD-r²SCAN": 0.17, "HISS": 0.24, "r²SCAN": 0.01}, "barrier_rests_on_an_extended_curve_in": "HSE06 and DD-r²SCAN", "barrier_on_the_curves_eV": {"HSE06": 0.0, "DD-r²SCAN": 0.0, "HISS": 0.02, "r²SCAN": 0.03}, "Marcus's_barrier_eV": {"HSE06": 0.0, "DD-r²SCAN": 0.0, "HISS": 0.01, "r²SCAN": 0.02}, "emitted_light_eV": {"HISS": 0.09}, "absorbed_light_that_frees_the_carrier_eV": {"HSE06": 0.32, "DD-r²SCAN": 0.32, "HISS": 0.4, "r²SCAN": 0.12}, "direct_multiphonon_cross_section_at_300_K_cm²": {"HSE06": 3.3e-15, "DD-r²SCAN": 3.2e-15, "HISS": 2.4e-15, "r²SCAN": 3.1e-16}, "its_range_among_the_hybrids_in_decades": 0.1, "in_HSE06": {"coupling_eV_per_u½Å": 0.0074, "coupling_taken_at": "Au_Si–Se_Si(-1)", "Sommerfeld_factor_at_300_K": 1.0, "coefficient_at_300_K_cm³_per_s": 6.9e-08, "cross_section_cm²": {"150 K": 5.8e-15, "450 K": 2.3e-15}, "its_activation_energy_near_300_K_eV": -0.02}}, "hole_capture": {"reaction": "Au_Si–Se_Si(-1) + h⁺ → Au_Si–Se_Si(0)", "centre": "attractive", "energy_released_eV": {"HSE06": 0.97, "DD-r²SCAN": 0.98, "HISS": 1.18, "r²SCAN": 0.77}, "barrier_rests_on_an_extended_curve_in": "HSE06, DD-r²SCAN, HISS and r²SCAN", "barrier_on_the_curves_eV": {"HSE06": 1.1, "DD-r²SCAN": 1.16, "HISS": 1.56, "r²SCAN": "0.8 to over 2.5, by where the extension begins"}, "Marcus's_barrier_eV": {"HSE06": 1.22, "DD-r²SCAN": 1.28, "HISS": 1.72, "r²SCAN": 1.04}, "emitted_light_eV": {"HSE06": 0.82, "DD-r²SCAN": 0.83, "HISS": 1.02, "r²SCAN": 0.66}, "its_width_at_0_K_eV": {"HSE06": 0.12, "DD-r²SCAN": 0.12, "HISS": 0.12}, "absorbed_light_that_frees_the_carrier_eV": {"HSE06": 1.11, "DD-r²SCAN": 1.1, "HISS": 1.33}, "doubts_on_the_cross_section": "In HSE06 the capture releases over three times its relaxation energy, where one vibration gives far too little, and other routes usually take over. An attractive centre often captures much faster through its hydrogen-like states.", "direct_multiphonon_cross_section_at_300_K_cm²": {"HSE06": "under 1e-24", "DD-r²SCAN": "under 1e-24", "HISS": "under 1e-24"}, "in_HSE06": {"coupling_eV_per_u½Å": 0.0094, "coupling_taken_at": "Au_Si–Se_Si(0)", "Sommerfeld_factor_at_300_K": 6.9}}, "agreement_between_methods": {"the_level_lies": {"in the gap's upper half": "HSE06, DD-r²SCAN, HISS and r²SCAN"}, "the_lower_barrier_on_the_curves_is": {"the electron's": "HSE06, DD-r²SCAN and HISS"}, "the_electron's_capture_is": {"inverted": "HSE06, DD-r²SCAN and HISS", "not inverted": "r²SCAN"}, "the_hole's_capture_is": {"inverted": "HSE06, DD-r²SCAN, HISS and r²SCAN"}, "range_of_λ_among_the_hybrids_as_percent_of_its_mean": 11}, "atoms_in_HSE06": {"orbital_that_takes_the_carrier": "By Löwdin's projections at x = 0.5 and one k-point, which can make like atoms differ, it has 33% on Si3 (mostly p), 12% on Au1 (mostly d), 10% on Si1 (mostly p) and 6% on Si2 (mostly p), and 12% on the half of the atoms that is furthest from the defect.", "bonds_and_near_distances_that_change_most_Å_from_0_to_-1": ["Si3–Au1 2.391 → 2.343", "Au1–Se1 2.762 → 2.720", "Si8–Si2 2.349 → 2.319", "Si7–Si1 2.348 → 2.319", "Si9–Si3 2.346 → 2.319", "Si10–Si3 2.344 → 2.319"], "columns": "atom | place at x = 0, in Å from the defect's middle | move to x = 1, in Å | moments at x = 0 and 1, in μB", "nearest_atoms": ["Au1 | -0.84 0.77 0.77 | 0.09 0.04 0.04 | 0.22 0.00", "Se1 | 0.84 -0.77 -0.77 | -0.02 0.02 0.02 | 0.01 0.00", "Si1 | -1.96 -0.76 2.16 | -0.03 0.02 -0.11 | 0.06 0.00", "Si2 | -1.96 2.16 -0.76 | -0.03 -0.11 0.02 | 0.06 0.00", "Si3 | 0.73 2.05 2.05 | 0.08 0.00 0.01 | 0.20 0.00", "Si4 | 2.20 -2.14 0.69 | -0.01 0.02 0.00 | 0.00 0.00", "Si5 | 2.20 0.69 -2.14 | -0.01 0.00 0.02 | 0.00 0.00", "Si6 | -0.62 -2.14 -2.14 | -0.01 0.01 0.01 | 0.01 0.00", "Si7 | -3.31 -2.04 0.72 | -0.04 -0.03 -0.01 | 0.04 0.00", "Si8 | -3.30 0.72 -2.04 | -0.04 -0.01 -0.03 | 0.04 0.00", "Si9 | 2.08 0.68 3.38 | 0.04 0.04 0.03 | 0.03 0.00", "Si10 | 2.09 3.39 0.68 | 0.04 0.03 0.04 | 0.03 0.00"]}, "curves_in_HSE06": {"columns": "x | Q in u½Å | the cell's energy in eV above its own minimum, of Au_Si–Se_Si(0) | of Au_Si–Se_Si(-1). Brackets mark a point that the curve leaves out, as one charge's electrons are changing their state there or before it, and a dash one that wasn't obtained.", "points": ["-4.17 | -9.39 | 2.591 | –", "-3.03 | -6.82 | 1.389 | –", "-1.98 | -4.45 | 0.599 | (0.976)", "-0.97 | -2.18 | 0.142 | (0.468)", "0.00 | 0.00 | 0.000 | 0.132", "0.25 | 0.56 | 0.010 | 0.075", "0.50 | 1.13 | 0.038 | 0.034", "0.75 | 1.69 | 0.086 | 0.009", "1.00 | 2.25 | 0.151 | 0.000", "2.02 | 4.54 | (0.230) | 0.146", "3.05 | 6.88 | – | 0.607", "4.10 | 9.23 | – | 1.403", "5.20 | 11.71 | – | 2.597"]}, "host_crystal": {"primitive_cell_Å": ["0.0000 2.7221 -2.7221", "-2.7221 -2.7221 0.0000", "0.0000 2.7221 2.7221"], "supercell_matrix": [[-3, -6, -3], [-3, 0, 3], [-3, 0, -3]], "nearest_image_Å": 16.3, "means_over_directions_in_HSE06": {"optical_permittivity": 11.22, "static_permittivity": 11.2}, "masses_of_one_band_and_valley_in_HSE06": {"electron": {"density_of_states": 0.32, "harmonic_mean": 0.26}, "hole": {"density_of_states": 0.57, "harmonic_mean": 0.22}}}, "notes_on_the_results": {"notes_with_values_in_HSE06_unless_they_name_another_method": ["In r²SCAN the range of the hole's barrier includes an extension from a point at which two orbitals seem to mix, which tends to be too high.", "In r²SCAN the curves leave out one or more points at or between the minima, from where the energy or slope breaks from their trend, so barriers beyond that are less sure."]}, "run_times": ["HSE06 relaxation and search for lower electronic states in our DFT code, 3 runs (216 atoms): 33 to 64 s each on one H100.", "HSE06 in our DFT code: both charges' relaxations, the points of both curves, and the searches for lower electronic states (216 atoms): 332 s on one H100.", "HSE06 relaxation of the perfect supercell, and band edges in the primitive cell, in our DFT code (216 atoms): 14 s on one H100.", "HSE06 electron–phonon couplings with the band edges in our DFT code (216 atoms): 249 s on one H100.", "DD-r²SCAN in our DFT code: both charges' relaxations, the points of both curves, and the searches for lower electronic states (216 atoms): 718 s on one H100.", "DD-r²SCAN relaxation of the perfect supercell, and band edges in the primitive cell, in our DFT code (216 atoms): 22 s on one H200.", "HISS in our DFT code: both charges' relaxations, the points of both curves, and the searches for lower electronic states (216 atoms): 431 s on one H100.", "HISS relaxation of the perfect supercell, and band edges in the primitive cell, in our DFT code (216 atoms): 37 s on one H200.", "r²SCAN in our DFT code: both charges' relaxations, the points of both curves, and the searches for lower electronic states (216 atoms): 4,164 s on 32 vCPUs (AMD EPYC 9755).", "r²SCAN relaxation of the perfect supercell, and band edges in the primitive cell, in our DFT code (216 atoms): 46 s on 32 vCPUs (AMD EPYC)."]}